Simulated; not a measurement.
{"formula": "SrRhPd2Ga4", "space_group": "R-3m", "property": "optical response and colour of a metal", "method": {"name": "r²SCAN", "program": "dft", "known_error": "In our tests on 21 metals, its reflectance near 633 nm missed the measured one by 4 percentage points in the median, but by 19 to 28 in copper, TiN and AuAl₂, and in an earlier test by 38 in VN."}, "notes": ["The spectrum is that of independent particles, without local fields or spin–orbit coupling. The free electrons' damping isn't calculated, but taken as 0.1 eV. The transitions between bands are smeared by 0.1 eV, and their lifetimes, which would smooth peaks and dips, are left out.", "A reflectance is a flat surface's at normal incidence, and the colour is that of its mirror reflection in daylight. They and ε are means over polarisations. The film is free-standing and has that mean ε, and the sunlight is AM1.5G. The sphere is far smaller than the wavelength, and a value for a range is a mean over photon energy. The dip is the lowest clear local minimum from 390 to 750 nm, and its place is only rough.", "The lowest plasmon is taken as the first energy at which ε₁ rises through zero with an ε₂ under 2, or under 5 if that zero is sharp. The strongest peak of energy loss can lie far higher. Over 8 eV ε₁ often grazes zero, so the plasmon can be many eV wide, and another zero could have counted. Its energy hasn't been tested against measurement."], "structure": {"cell": {"a": 4.244, "c": 28.303}, "sites": [["Sr", "3a", 0, 0, 0], ["Rh", "3b", 0, 0, 0.5], ["Pd", "6c", 0, 0, 0.2292], ["Ga", "6c", 0, 0, 0.1349], ["Ga", "6c", 0, 0, 0.4076]], "relaxed_in": "r²SCAN", "starting_structure": "a calculated one from the Alexandria database"}, "values": {"unscreened_plasma_energy_of_free_electrons_eV": 4.74, "least_unscreened_plasma_energy_over_polarisations_eV": 2.57, "polarisation_of_plasmon_and_onset": "across c", "lowest_plasmon_eV": 13.34, "interband_onset_eV": null, "reflectance_percent": {"450 nm": 38, "550 nm": 55, "633 nm": 57, "650 nm": 57}, "permittivity_at_633_nm": {"ε1": -1.2, "ε2": 11}, "dip_in_reflectance": {"wavelength_nm": 410, "reflectance_percent": 34}, "interband_ε2": {"0.5 eV": 39, "0.75 eV": 31, "1 eV": 22, "1.25 eV": 23, "1.5 eV": 19, "2 eV": 11, "3 eV": 7.8, "5 eV": 6.9}, "plasmonic_quality_−ε1/ε2_at_633_nm": 0.11, "colour_CIELAB": {"L*": 78, "a*": -3, "b*": 17, "C*": 17}, "sunlight_absorbed_by_an_opaque_piece_percent": 43, "daylight_through_a_10_nm_film_percent": 36, "width_of_hyperbolic_range_eV": 0.0, "absorption_of_a_small_sphere_in_water_um2_per_um3": {"400 to 700 nm": 24, "700 to 1350 nm": 6.0}, "mean_interband_ε2_from_800_to_2500_nm": 26}, "ground_state": {"method": "r²SCAN", "program": "dft", "energy_above_hull_meV_per_atom": 71, "magnetic_order": "none"}, "notes_on_the_results": {"notes": ["The free electrons' plasma energy is 4.74 eV (5.5 across c and 2.6 along c). The plasmon is given for light polarised across c, where the crystal conducts best. That polarisation's ε₁ first rises through zero at 2.79 eV, but with an ε₂ of 6.9 that is too damped to count as a plasmon. The lowest zero that is sharp, or has little loss, is the plasmon at 13.34 eV.", "For light polarised across c, the ε₂ of the transitions between bands is already over 1 at 0.3 eV, the lowest energy that is looked at, so no onset is given. A clear window, in which it stays under 1 just above the plasmon, is looked for only where the plasmon lies under 5 eV.", "At 633 nm, by axis, ε is −8.8 + 11i across c and 14 + 12i along c. Depending on the polarisation, it reflects 65% across c and 41% along c, a contrast of 23 points by the unrounded values.", "Between 0.5 and 5 eV, a small sphere of it in water absorbs with its most prominent peak at 2.60 eV, where its cross-section for each volume is 33 μm² per μm³ and ε is −1.7 + 6.8i for the polarisation that absorbs most. By 5 eV that cross-section has risen further, to 61. The sphere's plasmon needs ε₁ near −3.5 and a small ε₂.", "From 1.03 eV to 2.29 eV, ε₁ is negative for one polarisation and positive for another, and that is the widest of several such stretches. But to count as hyperbolic it has to be larger in size than ε₂ in both, and no such range is 0.05 eV wide. Within that stretch it comes nearest at 1.80 eV, where ε is −12 + 13i across c and 9.8 + 8.7i along c."]}, "run_times": {"this_property": ["r²SCAN single point with independent-particle optics (8 atoms, 400 k-points, 123 bands, k·p interpolation between the k-points): 53 s on 4 vCPUs (AMD EPYC)."]}}